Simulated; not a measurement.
{"formula": "Ag8GeS6", "space_group": "Pna2_1", "property": "point defect", "of": {"defect": "Cl on S's site", "site": ["S", "4a", 0.1204, 0.2709, -0.0056]}, "method": {"name": "HSE06 supercell at one k-point, with the atoms held where r²SCAN left them after a search in PBEsol, and corrected for its size", "program": "VASP 6.6.1, with our DFT code for the band gap and the permittivities, and pydefect 0.10.1 for the correction"}, "notes": ["Charges from +1 to −1 were calculated, in a supercell of 120 atoms whose images lie 13.0 Å apart. There, at one mean-value k-point, away from Γ, VASP relaxed 13 defect structures with PBEsol, and then, with r²SCAN, the best at each charge that the defect held. A relaxation stops, often at its first step in the second functional, once it is predicted to gain under 4 meV more in the first or 8 meV in the second, and that gain is counted. One that runs out of steps may have up to 50 meV left. The size correction (after Kumagai and Oba) uses a static permittivity taken as 13.6 to 17.6 by axis. In our DFT code's perturbation theory with r²SCAN a polar vibration is too near zero in frequency to fix the permittivity, and that vibration is taken as real and very soft. Of three sites it is on the one that is lowest at a charge of +1, by 0.06 and 0.36 eV in PBEsol. Its other charges were started only there, and on another site its levels may differ. Of the six sites that S has, only three were calculated.", "Only the nearest neighbours are listed, so longer bonds may be left out.", "A shallow level's depth isn't the hybrid's own, since the model takes its mass and permittivity from the study in r²SCAN.", "The remaining notes are on the crystal's structure and ground state.", "r²SCAN puts Cu's and Ag's filled d levels too high, so such a compound's gap is typically 0.6 to 1.1 eV too narrow, and can close."], "values": {"host_band_gap_eV": 1.53, "stable_charges": [1, 0], "transition_levels": [{"charges": "+1/0", "above_valence_band_eV": 1.52, "below_conduction_band_eV": 0.01, "kind": "shallow donor"}]}, "structure": {"cell": {"a": 15.187, "b": 7.489, "c": 10.618}, "sites": [["Ag", "4a", 0.0137, 0.0175, 0], ["Ag", "4a", 0.059, 0.2337, 0.2236], ["Ag", "4a", 0.0683, 0.5725, 0.9048], ["Ag", "4a", 0.0911, 0.6064, 0.5825], ["Ag", "4a", 0.1324, 0.2698, 0.7582], ["Ag", "4a", 0.2234, 0.0057, 0.9714], ["Ag", "4a", 0.2305, 0.8765, 0.5755], ["Ag", "4a", 0.2407, 0.6353, 0.7945], ["Ge", "4a", 0.1234, 0.7317, 0.2372], ["S", "4a", 0.004, 0.7274, 0.1164], ["S", "4a", 0.1139, 0.8259, 0.7549], ["S", "4a", 0.1204, 0.2709, -0.0056], ["S", "4a", 0.1217, 0.4942, 0.3631], ["S", "4a", 0.1276, 0.9727, 0.3612], ["S", "4a", 0.2402, 0.7286, 0.1125]], "relaxed_in": "r²SCAN", "starting_structure": "a measured one from the Crystallography Open Database"}, "ground_state": {"method": "r²SCAN", "program": "our DFT code", "energy_above_hull_meV_per_atom": 0, "magnetic_order": "none"}, "notes_on_the_results": {"notes": ["VASP then ran HSE06 on three of the defect's structures and on the perfect cell, with the atoms held. Those are the states that were stable in r²SCAN or might become so, and the hybrid hasn't tested any other charge. The valence-band top is the perfect cell's highest level, moved by r²SCAN's step from its k-point to the true top, and the gap of 1.5 eV is HSE06's by our DFT code.", "As the Fermi level rises through the gap, the defect's charge goes from +1 to 0. (+1/0) is shallow: no deeper state of its electron was found, and a hydrogen-like model with a calculated band mass of 0.22 free-electron masses binds it by roughly 0.012 eV. No negative state was found to be stable in the gap.", "Counting from the valence-band top, the study from r²SCAN's energies, in the same gap, has (+1/0) shallow, about 0.012 eV from the conduction-band bottom by a hydrogen-like model.", "At a charge of +1, it has 4 Ag at 2.58 to 3.11 Å, where S had 6 Ag at 2.50 to 2.62 Å (of which 2 Ag are now 3.21 to 3.32 Å away), and 2 Ag atoms have moved 0.8 Å off their sites.", "At a charge of −1 at least one starting structure didn't settle, or rearranged the whole cell, and is left out. At a charge of −1 the extra electrons spread widely from each of the search's usual starting structures that settled in PBEsol, whose conduction band lies too low. So four distorted starting structures were relaxed again at a k-point where that band lies 0.51 eV higher. The lowest structure that kept those electrons localised was relaxed in r²SCAN at the usual k-point, and kept them there too."], "on_the_method": {"known_error": "Twenty donors' levels were 0.13 eV from measured ones on average, but the eight deeper than 0.1 eV were 0.3 off and the worst 1.2."}}, "run_times": {"this_property": ["Our DFT code, r²SCAN single point (60 atoms, 12 k-points): 22 s on 16 vCPUs (AMD EPYC).", "Our DFT code, HSE06 single point (60 atoms, 4 k-points): 5.1 min on 32 vCPUs (AMD EPYC).", "Our DFT code, r²SCAN single point with band energies (60 atoms, 16 k-points, bands at 4 k-points): 32 s on 16 vCPUs (AMD EPYC).", "Our DFT code, r²SCAN DFPT Γ-point phonons, permittivity and Born charges with their ground state (60 atoms, 24 k-points, 90-point k-mesh for the density and further k-points of its own for the field's response): 20 min on 32 vCPUs (AMD EPYC).", "pydefect, finite-size charge corrections, 14 runs: 2 to 3 s each on 4 vCPUs, summing to 34 s.", "Its runs, timed or not, include those on the perfect crystal, and the semilocal search for the defect's structures."]}}